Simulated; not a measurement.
{"formula": "Sn2PSe", "space_group": "R-3m", "property": "relaxed structure and formation energy", "method": {"name": "r²SCAN", "program": "dft", "known_error": "On compounds other than oxides and halides in our tests, it missed measured formation enthalpies by 0.06 eV per atom and volumes by 1.6% on average. Its competing phases and elements may have used any of our builds. Put on one zero, their energies agreed within 0.13 meV per atom in nine of ten, but about one magnetic run in fifty ended in another state."}, "notes": ["A learned potential took the relaxation's first steps, and DFT finished it. No distortion of lower symmetry was looked for, except any that an order of spins or orbitals brings, so the crystal may be unstable against one.", "The values with spin–orbit coupling rest on a further run, with no atom moved. All the others leave it out.", "The hull is built from a list of measured and predicted phases of these elements, in the same method. Most of those were relaxed by a learned potential and then loosely by DFT, which in a few left the potential's cell as it was.", "The states at the Fermi level are averaged over about 0.1 eV.", "Our list of phases has no other structure of this formula, so none was compared."], "values": {"formation_energy_eV_per_atom": -0.167, "energy_above_hull_meV_per_atom": 87, "cohesive_energy_eV_per_atom": 3.28, "band_gap_eV": 0.0, "states_at_fermi_level_per_eV_per_atom": 0.45, "unenhanced_sommerfeld_coefficient_mJ_per_K2_per_mol_of_atoms": 1.07, "density_g_per_cm3": 6.02, "volume_Å3_per_atom": 23.95, "magnetic_order": "none", "formation_energy_with_spin_orbit_eV_per_atom": -0.158, "band_gap_with_spin_orbit_eV": 0.0, "states_at_fermi_level_with_spin_orbit_per_eV_per_atom": 0.46, "dimensions_of_bonding": 3, "is_polar": false, "nearest_neighbours_Å": {"Sn–P": 2.8, "Sn–Se": 2.97}, "neighbours": {"Sn": "3 P at 2.80 Å and 3 Se at 2.97 Å [SnP₃Se₃ octahedron, angles 86 to 93°]", "P": "6 Sn at 2.80 Å", "Se": "6 Sn at 2.97 Å"}, "shortest_distances_of_other_pairs_Å": {"Sn–Sn": 3.86}, "lowest_mixture_of_other_formulas": [{"formula": "SnP", "space_group": "P-3", "share_of_atoms": 0.5, "formation_energy_eV_per_atom": -0.053, "structure_is_from": "our own calculations"}, {"formula": "SnSe", "space_group": "Pnma", "share_of_atoms": 0.5, "formation_energy_eV_per_atom": -0.455, "structure_is_from": "the Materials Project"}], "energy_above_that_mixture_meV_per_atom": 87}, "structure": {"cell": {"a": 4.049, "c": 20.236}, "sites": [["Sn", "6c", 0, 0, 0.2573], ["P", "3a", 0, 0, 0], ["Se", "3b", 0, 0, 0.5]], "relaxed_in": "r²SCAN", "before_relaxation": {"source": "a calculated one from the Alexandria database", "space_group": "R-3m", "cell": {"a": 4.091, "c": 20.202}, "sites": [["Sn", "6c", 0, 0, 0.2575], ["P", "3a", 0, 0, 0], ["Se", "3b", 0, 0, 0.5]]}}, "notes_on_the_results": {"notes": ["Through its 3 P and 3 Se, Sn shares edges with 12 Sn, and corners with 6 Sn (Sn–P/Se–Sn 180°).", "The formation energy is relative to grey Sn, black P (measured enthalpies usually start from red P or else from white P, which lies higher) and trigonal Se.", "No lower state came from starting with parallel or opposed spins."]}, "run_times": {"relaxation_and_ground_state": ["The learned potential PET-MAD, first guess at the structure, which DFT may not use (4 atoms): 12 s on 4 vCPUs (Intel Xeon).", "r²SCAN single point, 5 runs: from 6 s (4 atoms, 392 k-points, light settings) to 11 s (8 atoms, 196 k-points, spin-polarised, light settings) on 4 vCPUs (AMD EPYC), summing to 42 s.", "r²SCAN single point, 2 runs (8 atoms, 196 k-points, spin-polarised, light settings): 6 to 7 s each on 16 vCPUs (AMD EPYC).", "r²SCAN relaxation (4 atoms, 500 k-points, 5 steps): 16 s on 4 vCPUs (AMD EPYC).", "r²SCAN relaxation (4 atoms, 2,704 k-points, 6 steps): 15 s on 16 vCPUs (AMD EPYC).", "r²SCAN single point with band energies (4 atoms, 500 k-points, bands at 213 k-points): 10 s on 4 vCPUs (AMD EPYC).", "r²SCAN single point with density of states (4 atoms, 1,372 k-points): 15 s on 4 vCPUs (AMD EPYC).", "r²SCAN+SOC single point with density of states (4 atoms, 1,372 k-points): 13 s on 16 vCPUs (AMD EPYC).", "Together these used 17 vCPU-minutes."]}}